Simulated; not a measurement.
{"material": "amorphous As₄₅Se₅₅", "family": "selector and phase-change alloys", "design": {"base": "As", "second": "Se", "second_percent": 55, "third": null, "third_percent": 0, "fourth": null, "fourth_percent": 0}, "nominal_atomic_percent": {"As": 45.0, "Se": 55.0}, "method": "One cell of this glass, which learned potentials quenched from the melt and DFT then relaxed. One cell's values scatter about the glass's. The melts were cooled under a load, which was chosen to bring six trial glasses near their measured densities. So fast a quench leaves more disorder than a real glass has, and the composition may really crystallise or unmix. VASP then calculated the cells in r²SCAN+rVV10 at one k-point, without spin. A cell counts as relaxed if no force is over 0.15 eV/Å. A learned potential proposes how the ions follow a strain or a field, and directions in which it slides are pinned. That can leave one cell's modulus a fifth too high. The moduli are Voigt's averages, an upper bound. Neighbours are counted within 0.4 Å of the sum of their covalent radii but not across four-membered rings, and their means are over the atoms. The mean bond length averages each kind of bond's median. The formation energy is from the elements' crystals and molecules, whose runs had their own cutoff and k-meshes, with no correction. The electrons' responses are plain r²SCAN's. The spectrum is of independent electrons on a finer mesh, with the empty bands raised by HSE06's shift. Tauc's line is fitted where α is 100,000 to 400,000 per cm. The index is at 1550 nm, from that spectrum alone. The index leaves out the defects' absorption, below the Tauc gap or under 0.25 eV in r²SCAN. A nearly gapless cell's index can be a fifth from the others'.", "check_against_measurements": {"summary": "Against measurements on chalcogenide films and glasses, this method's mean error, and its root-mean-square error in a change, were: density 3% low and 4% (32 cases, and 1 with no value); Young's modulus 14% low and 20% (32 cases); index 7% high and 11% (18 cases); dielectric constant κ 4% high and 24% (8 cases, and 2 with no value); Tauc gap 22% low and 29% (27 cases). Over amorphous materials of all sorts, they were 1% high and 2% for 50 bond lengths, and 1% high and 13% for 53 coordination numbers. Between like materials the Tauc gap did no better than predicting no change. There were too few cases to judge dielectric constant κ. No formation energy or thermal conductivity was compared.", "properties": {"density": {"bar": "met", "least_change_taken_as_resolved": "10%"}, "Young's modulus": {"bar": "missed, with an error in a change of 20%, against a bar of 13% and 44% for predicting no change", "least_change_taken_as_resolved": "22%"}, "refractive index": {"bar": "missed, with an error in a change of 11%, against a bar of 3.5% and 22% for predicting no change", "least_change_taken_as_resolved": "13%"}, "mean bond length": {"bar": "missed, with an error in a change of 2.7% among films, against a bar of 2% and 22% for predicting no change", "least_change_taken_as_resolved": "4%"}, "mean coordination number": {"bar": "missed, with an error in a change of 13% (15% among films), against a bar of 10% and 69% for predicting no change", "least_change_taken_as_resolved": "17%"}}, "failed": {"Tauc gap, between like materials": "an error in a change of 29%, against a bar of 9% and 24% for predicting no change"}}, "atoms_in_the_cell": {"As": 46, "Se": 56}, "density_g_per_cm3": 4.364, "youngs_modulus_gpa": 16.924, "mean_coordination": 2.451, "mean_bond_length_angstrom": 2.435, "formation_energy_ev_per_atom": -0.032, "static_dielectric_constant": 10.203, "refractive_index": 2.849, "tauc_gap_ev": 1.55, "bulk_modulus_gpa": 12.875, "shear_modulus_gpa": 6.606, "electronic_dielectric_constant": 7.702, "hse06_gap_between_levels_at_gamma_ev": 1.691, "failures": [], "structure_from_the_learned_potential": {"cubic_cell_side_angstrom": 14.466, "positions_angstrom": {"As": [[13.51, 14.097, 5.197], [11.452, 8.309, 14.461], [6.448, 7.584, 6.578], [11.296, 1.998, 6.952], [11.29, 11.786, 4.204], [10.806, 8.673, 3.139], [8.352, 4.865, 13.898], [5.253, 7.845, 10.918], [4.821, 9.299, 9.001], [1.747, 2.341, 10.578], [14.334, 6.633, 7.456], [4.605, 8.741, 5.268], [13.341, 6.157, 11.289], [4.638, 8.543, 0.687], [6.496, 2.024, 12.681], [7.646, 10.926, 5.507], [0.852, 5.139, 0.066], [0.932, 7.771, 5.471], [7.985, 8.89, 13.171], [14.302, 10.92, 13.087], [2.416, 1.894, 4.098], [2.261, 11.543, 1.389], [2.118, 3.792, 6.836], [9.392, 13.401, 4.075], [1.784, 0.411, 7.656], [10.482, 11.301, 11.933], [3.387, 10.492, 12.174], [8.126, 8.506, 4.973], [1.8, 13.951, 13.106], [5.537, 0.381, 3.915], [8.014, 13.122, 13.777], [6.777, 4.741, 10.467], [12.441, 8.924, 8.924], [10.091, 4.252, 8.953], [0.86, 5.221, 3.585], [4.635, 0.667, 6.261], [7.577, 1.899, 6.609], [3.117, 2.558, 12.702], [13.71, 3.177, 12.955], [10.94, 3.351, 1.034], [11.837, 7.575, 5.091], [10.173, 14.344, 1.899], [0.984, 12.549, 5.027], [5.54, 5.2, 1.285], [10.348, 6.744, 1.618], [13.39, 2.578, 8.136]], "Se": [[5.359, 2.88, 6.785], [14.225, 7.02, 13.42], [9.998, 8.317, 6.53], [2.656, 8.914, 6.735], [1.383, 9.728, 0.052], [5.841, 2.528, 10.393], [9.517, 9.816, 0.334], [4.331, 2.086, 2.7], [1.969, 6.451, 1.827], [10.805, 12.069, 9.654], [6.007, 5.379, 13.37], [7.615, 4.011, 1.581], [2.051, 12.559, 7.201], [10.726, 1.972, 3.0], [4.809, 5.853, 9.645], [6.641, 14.186, 7.19], [5.254, 11.002, 5.737], [13.473, 9.329, 5.546], [7.872, 4.853, 8.325], [7.957, 0.403, 0.975], [6.747, 14.197, 12.0], [1.323, 11.352, 11.225], [4.023, 10.196, 2.354], [8.768, 2.905, 12.541], [10.122, 1.804, 9.068], [11.559, 7.723, 10.924], [13.888, 0.198, 8.217], [2.878, 5.121, 4.935], [10.684, 4.316, 6.604], [7.807, 11.815, 3.248], [12.044, 12.608, 6.352], [7.53, 1.681, 4.219], [4.729, 11.319, 10.263], [0.759, 2.944, 2.68], [12.741, 9.241, 1.813], [14.305, 13.09, 14.183], [7.126, 9.079, 8.327], [12.957, 13.018, 3.008], [1.745, 1.571, 14.383], [12.153, 5.177, 2.084], [14.362, 3.235, 6.035], [1.625, 5.431, 8.505], [12.955, 11.16, 9.623], [8.24, 10.575, 11.435], [0.287, 8.372, 9.08], [2.809, 0.309, 9.832], [3.015, 8.131, 11.678], [2.166, 13.999, 3.495], [10.236, 13.483, 12.943], [11.817, 4.427, 12.07], [2.671, 4.935, 12.94], [12.616, 1.859, 0.137], [6.286, 7.406, 2.037], [3.605, 12.878, 14.354], [14.099, 1.422, 11.359], [6.081, 10.115, 13.983]]}}, "structure_relaxed_by_dft": {"cubic_cell_side_angstrom": 14.413, "positions_angstrom": {"As": [[13.541, 14.103, 5.223], [11.412, 8.282, 14.351], [6.474, 7.53, 6.547], [11.274, 1.98, 6.859], [11.324, 11.776, 4.12], [10.706, 8.75, 3.053], [8.389, 4.825, 13.831], [5.206, 7.777, 10.709], [4.815, 9.366, 8.875], [1.738, 2.32, 10.527], [14.213, 6.7, 7.368], [4.628, 8.713, 5.235], [13.347, 6.147, 11.25], [4.579, 8.434, 0.769], [6.499, 2.025, 12.689], [7.653, 10.898, 5.398], [0.833, 5.118, 0.102], [0.924, 7.757, 5.359], [7.903, 8.85, 13.062], [14.268, 10.728, 12.993], [2.497, 1.899, 4.043], [2.243, 11.485, 1.329], [2.123, 3.814, 6.872], [9.397, 13.341, 4.057], [1.839, 0.341, 7.64], [10.354, 11.281, 11.913], [3.394, 10.328, 12.204], [8.132, 8.47, 4.913], [1.742, 13.808, 12.975], [5.653, 0.465, 3.996], [7.864, 13.077, 13.79], [6.716, 4.741, 10.339], [12.442, 9.117, 8.968], [10.027, 4.217, 8.949], [0.836, 5.199, 3.636], [4.48, 0.652, 6.279], [7.39, 1.8, 6.959], [3.11, 2.463, 12.696], [13.676, 3.16, 12.884], [10.907, 3.414, 1.046], [11.819, 7.668, 4.985], [10.1, 14.352, 1.872], [1.019, 12.512, 4.992], [5.486, 5.133, 1.21], [10.278, 6.756, 1.56], [13.355, 2.498, 8.074]], "Se": [[5.196, 2.817, 7.04], [14.179, 7.025, 13.4], [10.014, 8.408, 6.477], [2.656, 8.867, 6.674], [1.443, 9.603, 0.046], [5.762, 2.53, 10.412], [9.438, 9.756, 0.27], [4.413, 2.054, 2.635], [1.854, 6.494, 1.849], [10.727, 12.061, 9.65], [6.061, 5.442, 13.28], [7.566, 3.937, 1.531], [2.139, 12.442, 7.159], [10.627, 2.022, 2.992], [4.751, 5.784, 9.447], [6.402, 13.985, 7.247], [5.255, 10.982, 5.714], [13.512, 9.388, 5.355], [7.815, 4.722, 8.189], [7.858, 0.46, 1.008], [6.597, 14.146, 11.998], [1.352, 11.228, 11.159], [3.973, 10.161, 2.39], [8.773, 2.877, 12.428], [10.178, 1.766, 9.016], [11.551, 7.68, 10.807], [13.835, 0.106, 8.198], [2.894, 5.054, 4.909], [10.712, 4.328, 6.619], [7.834, 11.755, 3.139], [12.007, 12.617, 6.312], [7.521, 1.864, 4.52], [4.739, 11.267, 10.317], [0.828, 2.952, 2.618], [12.679, 9.288, 1.741], [14.224, 12.897, 14.088], [7.152, 9.042, 8.303], [13.006, 13.064, 2.987], [1.669, 1.482, 14.303], [12.06, 5.214, 2.179], [14.394, 3.112, 5.99], [1.531, 5.483, 8.473], [12.959, 11.324, 9.78], [8.094, 10.639, 11.399], [0.304, 8.436, 8.976], [2.811, 0.279, 9.847], [3.035, 7.962, 11.68], [2.233, 13.932, 3.441], [10.095, 13.453, 12.964], [11.791, 4.443, 12.018], [2.812, 4.833, 13.112], [12.574, 1.911, 0.178], [6.246, 7.308, 2.085], [3.6, 12.766, 14.194], [14.029, 1.383, 11.283], [5.987, 10.007, 13.95]]}}, "run_times": ["melt and quench on a learned NEP in LAMMPS, and an anneal on PET-MAD-S 1.6, 6 runs (98 to 102 atoms): 1,092 to 1,535 s each on 4 vCPUs (AMD EPYC).", "r²SCAN+rVV10 relaxation in VASP, 6 runs (98 to 102 atoms): 554 to 2,174 s each on 16 vCPUs (AMD EPYC, Intel Xeon).", "r²SCAN response to a field in VASP, 4 runs (98 to 102 atoms): 1,520 to 2,463 s each on 16 vCPUs (AMD EPYC).", "r²SCAN+rVV10 force constants in VASP, 4 runs (98 to 102 atoms): 531 to 682 s each on 16 vCPUs (AMD EPYC).", "r²SCAN+rVV10 elastic constants in VASP, 6 runs (98 to 102 atoms): 700 to 1,324 s each on 16 vCPUs (AMD EPYC, Intel Xeon).", "HSE06 levels in VASP, 4 runs (98 to 102 atoms): 207 to 293 s each on 16 vCPUs (AMD EPYC, Intel Xeon).", "r²SCAN optical spectrum in VASP, 4 runs (98 to 102 atoms): 321 to 637 s each on 16 vCPUs (AMD EPYC)."]}